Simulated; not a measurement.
{"formula": "CaCu2O4", "space_group": "I4_1/a", "property": "point defect", "of": {"defect": "Cu vacancy"}, "method": {"name": "r²SCAN supercell at one k-point, searched from several starting structures in PBEsol, corrected for its size, and set against HSE06's band edges", "program": "VASP 6.6.1, with our DFT code for the band edges and the permittivity, and pydefect 0.10.1 for the correction", "known_error": "This sort of defect wasn't checked systematically, but donors' levels deeper than 0.1 eV were 0.4 eV from measured ones on average, and anion vacancies' 0.6 eV; formation energies were 0.5 eV off for Schottky and Frenkel pairs, nearly all in halides, and a like calculation of neutral oxygen vacancies was 0.8 eV off."}, "notes": ["Charges from +3 to −3 were calculated, in a supercell of 84 atoms whose images lie 10.2 Å apart. There, at one mean-value k-point, away from Γ, VASP relaxed 43 defect structures with PBEsol, and then, with r²SCAN, the best at each charge that the defect held. A relaxation stops, often at its first step in the second functional, once it is predicted to gain under 4 meV more in the first or 8 meV in the second, and that gain is counted. One that runs out of steps may have up to 50 meV left. The size correction (after Kumagai and Oba) uses a static permittivity of 10.1 to 14.5 by axis.", "At a charge of −1 or above, the vacancy's holes can bond the anions around it in many ways. So further starting structures brought those anions together, or moved one towards the empty site. The most promising new structures, if any, were also relaxed in r²SCAN, and count where it finds them clearly lower. A still lower one isn't ruled out.", "The remaining notes are on the crystal's structure and ground state.", "In our tests on oxides and fluorides of Cu or Ag that is beyond divalent, the gap in r²SCAN was typically 45 to 65% narrower than HSE06's, which may itself be too wide."], "caution": "Some of these results are doubtful; see the notes after them.", "structure": {"origin_choice": 2, "cell": {"a": 5.706, "c": 9.391}, "sites": [["Ca", "4a", 0, 0.25, 0.125], ["Cu", "8d", 0, 0, 0.5], ["O", "16f", 0.1423, 0.0246, 0.3257]], "relaxed_in": "r²SCAN", "starting_structure": "a calculated one from the Materials Project"}, "values": {"host_band_gap_eV": 2.27, "stable_charges": [2, 1, -1], "further_charges_may_be_stable": true, "transition_levels": [{"charges": "+2/+1", "above_valence_band_eV": 0.74, "below_conduction_band_eV": 1.53}, {"charges": "+1/-1", "above_valence_band_eV": 1.97, "below_conduction_band_eV": 0.3}], "formation_energy_with_fermi_level_at_valence_band_top_eV": {"+2": 1.26, "+1": 2.0, "0": 4.03, "-1": 5.93, "-2": 8.88, "-3": 11.46}, "formation_energy_with_fermi_level_in_mid_gap_eV": 3.14, "growth_for_these_energies": {"chemical_potentials_from_elements_at_0_K_eV": {"Cu": -0.7}, "in_equilibrium_with": ["solid CaCu₃O₄ from the Materials Project", "solid Ca₂CuO₃ from the Materials Project"]}, "unpaired_electrons": {"+2": 1, "+1": 0, "-1": 0}, "capture_of_a_carrier": {"charge_before": 2, "captures": "electron", "zero_phonon_line_eV": 1.53, "relaxation_energy_eV": 0.2, "mean_phonon_energy_meV": 50, "huang_rhys_factor": 4.1, "classical_barrier_to_nonradiative_capture_eV": 2.16, "emission_peak_if_radiative_eV": 1.32, "emission_width_at_300_K_eV": 0.27}}, "ground_state": {"method": "r²SCAN", "program": "our DFT code", "energy_above_hull_meV_per_atom": 0, "magnetic_order": "none"}, "notes_on_the_results": {"notes": ["Aligned by the mean electrostatic potential, HSE06's valence-band top lies 0.99 eV below r²SCAN's, and its conduction-band bottom 0.36 eV above r²SCAN's, whose gap is 0.91 eV with the supercell's settings. Unless it is said below, a deep level stays put while those edges move, so its depth changes by that edge's shift.", "The level (+1/−1) takes more than one electron at once, but there the charge 0 lies 0.06 eV higher, so near that a negative U isn't shown.", "At a charge of −1, one O atom nearby moves 1.0 Å, and then has 1 O at 1.42 Å. At a charge of +1, one O atom nearby moves 1.0 Å, and then has 1 O at 1.42 Å, while one other O atom moves 1.0 Å, and 4 atoms have between them formed 2 O–O bonds of 1.42 Å. At a charge of +2, with one unpaired electron and 74% of the atoms' spin on four O, one O atom nearby moves 1.0 Å, and then has 1 O at 1.40 Å, while one other O atom moves 1.0 Å, and 4 atoms have between them formed 2 O–O bonds of 1.40 Å.", "By these energies the crystal can't form from O₂ at 1000 K and 1 bar (−1.10 eV for O), so the growth that needs the least of that gas is taken, whether or not it is the best.", "At a charge of +2 the defect can capture an electron from the conduction-band bottom, which frees 1.53 eV. The atoms then move, by 1.0 amu^½ Å in mass-weighted distance, and give 0.20 eV to phonons, so the emission peaks at 1.32 eV. Of that relaxation, 0.07 eV is the correction for the cell's size, mostly for the ions' polarisation beyond it. The motion and its forces are only those within the cell. By the forces that set off that motion, the phonons' mean energy is 50 meV, and so the Huang–Rhys factor is 4.1. That makes the band 0.24 eV wide at half its height in the cold, and 0.27 eV at 300 K. The two states' parabolas cross 2.2 eV up, which is the classical barrier to capture without light. Any error in HSE06's gap passes into these energies. Stiff modes rule the phonons' mean energy, so the Huang–Rhys factor is a lower bound. In our tests in GaN, this method's emission peaks were 0.15 to 0.9 eV too low.", "With the Fermi level at the valence-band top, the formation energy is 2.93 eV at a charge of +3. By these runs that charge is never stable, and in a larger cell the defect may not keep it.", "The size correction reaches 1.9 eV, so the energy at a charge of −3 is less sure. The level (+2/+1) lies inside r²SCAN's own valence band, and would leave the gap if it moved with that edge to HSE06's. Only the nearest neighbours are listed, so longer bonds may be left out.", "The remaining notes are on the crystal's structure and ground state.", "Learned potentials relaxed some other structures of this formula and put them higher, and DFT didn't calculate them, so one may still be lower."]}, "run_times": {"this_property": ["Our DFT code, r²SCAN single point (14 atoms, 4×4×4 k-mesh): 4 s on 4 vCPUs (AMD EPYC 9R45).", "Our DFT code, HSE06 single point with band energies (14 atoms, 5×5×5 k-mesh, bands at 2 k-points): 71 s on 16 vCPUs (AMD EPYC).", "Our DFT code, r²SCAN single point with band energies (14 atoms, 5×5×5 k-mesh, bands at 4 k-points): 27 s on 4 vCPUs (AMD EPYC 7571).", "Our DFT code, r²SCAN DFPT Γ-point phonons, permittivity and Born charges with their ground state (14 atoms, 144 k-points, further k-points of its own for the field's response): 92 s on 16 vCPUs (AMD EPYC).", "pydefect, finite-size charge corrections, 49 runs: 1 to 4 s each on 4 vCPUs, summing to 2.1 min.", "Its runs, timed or not, include those on the perfect crystal, and any on an element, but not those behind its hull of competing phases."]}}